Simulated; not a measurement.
{"series": "Core levels after adsorption of Si2Cl6 on monoclinic ZrO₂(-111)", "what_changes": "how the surface is ended", "about": "These values are gathered from the members' own records, and the series may have further members that aren't given here. A pair of members is compared in the methods that have both. The methods disagree on it if two put it in opposite orders, each by more than any stated margin, and it's otherwise too close to tell if one is within that margin. Signs are counted likewise. A percentage is null where the mean size is within the margin. Agreement between methods doesn't show that they're right.", "quantities": [{"quantity": "Si 2p3/2 binding energy from the clean face's vacuum level, in eV", "methods_and_checks": ["Plane-wave PAW DFT in VASP 6.6.1, as the difference of total energies with and without a core hole, corrected on a surface for the hole's periodic images. Each functional takes the same structure, which r²SCAN+rVV10 in our DFT code relaxed, mostly from a learned potential's proposal. Each element's binding energies are tied to one measured line, so the functionals' agreement on their size shows little, and it's their changes between members that test them. The runs have a frozen core, and on our test molecules r²SCAN's 2p shifts of Al, Si, P and S were on average 6 to 7% larger than all-electron PySCF's, by up to 0.6 eV, and some metals' were off by as large a share or more. A small shift whose initial- and final-state parts nearly cancel can be off by a larger one. A member with unlike atoms of an element gives the sort that its note names. Unless the quantity names an element, that atom can be of another element from one member to the next, as the one that binds comes first. Outside metals each face has its own zero, its vacuum level, so a change of binding energy between faces includes that of their potentials, and spectra wouldn't show it as it stands. Members can differ in their site and coverage, and their own records have the known errors."], "members": [{"member": "bare monoclinic ZrO₂(-111)", "note": "2p3/2 of Si in Si2Cl6, bonded to 3 Cl and Si, and to O of the surface; its own record has a doubt; its sort is unchecked against measurements", "r²SCAN": 107.56, "HSE06": 107.72, "PBEsol": 107.4}, {"member": "hydroxylated monoclinic ZrO₂(-111), with 4.5 bridging OH per nm²", "note": "2p3/2 of Si in Si2Cl6, bonded to 2 Cl and Si, and to 2 O of the surface; its own record has a doubt; its sort is unchecked against measurements", "r²SCAN": 106.96, "HSE06": 107.12, "PBEsol": 106.8}], "agreement": {"margin": 0.1, "all methods": {"on_each_member's_sign": {"agree": 2, "disagree": 0}, "on_each_pair's_order": {"agree": 1, "disagree": 0}}, "HSE06 against r²SCAN": {"on_each_member's_sign": {"agree": 2, "disagree": 0}, "on_each_pair's_order": {"agree": 1, "disagree": 0}, "mean_difference": 0.16, "mean_absolute_difference_as_percent_of_the_mean_size": 0.1, "mean_absolute_difference_in_changes_between_members_as_percent_of_their_mean_size": 0.0}, "PBEsol against r²SCAN": {"on_each_member's_sign": {"agree": 2, "disagree": 0}, "on_each_pair's_order": {"agree": 1, "disagree": 0}, "mean_difference": -0.16, "mean_absolute_difference_as_percent_of_the_mean_size": 0.1, "mean_absolute_difference_in_changes_between_members_as_percent_of_their_mean_size": 0.0}}}, {"quantity": "shift from free Si2Cl6's Si bonded to 3 Cl and Si, in eV", "methods_and_checks": ["Plane-wave PAW DFT in VASP 6.6.1, as the difference of total energies with and without a core hole, corrected on a surface for the hole's periodic images. Each functional takes the same structure, which r²SCAN+rVV10 in our DFT code relaxed, mostly from a learned potential's proposal. Each element's binding energies are tied to one measured line, so the functionals' agreement on their size shows little, and it's their changes between members that test them. The runs have a frozen core, and on our test molecules r²SCAN's 2p shifts of Al, Si, P and S were on average 6 to 7% larger than all-electron PySCF's, by up to 0.6 eV, and some metals' were off by as large a share or more. A small shift whose initial- and final-state parts nearly cancel can be off by a larger one. A member with unlike atoms of an element gives the sort that its note names. Unless the quantity names an element, that atom can be of another element from one member to the next, as the one that binds comes first. Outside metals each face has its own zero, its vacuum level, so a change of binding energy between faces includes that of their potentials, and spectra wouldn't show it as it stands. Members can differ in their site and coverage, and their own records have the known errors."], "members": [{"member": "bare monoclinic ZrO₂(-111)", "note": "2p3/2 of Si in Si2Cl6, bonded to 3 Cl and Si, and to O of the surface; counted from free Si2Cl6's Si bonded to 3 Cl and Si; its own record has a doubt; its sort is unchecked against measurements", "r²SCAN": -1.63, "HSE06": -1.58, "PBEsol": -1.65}, {"member": "hydroxylated monoclinic ZrO₂(-111), with 4.5 bridging OH per nm²", "note": "2p3/2 of Si in Si2Cl6, bonded to 2 Cl and Si, and to 2 O of the surface; counted from free Si2Cl6's Si bonded to 3 Cl and Si; its own record has a doubt; its sort is unchecked against measurements", "r²SCAN": -2.22, "HSE06": -2.18, "PBEsol": -2.25}], "agreement": {"margin": 0.1, "all methods": {"on_each_member's_sign": {"agree": 2, "disagree": 0}, "on_each_pair's_order": {"agree": 1, "disagree": 0}}, "HSE06 against r²SCAN": {"on_each_member's_sign": {"agree": 2, "disagree": 0}, "on_each_pair's_order": {"agree": 1, "disagree": 0}, "mean_difference": 0.045, "mean_absolute_difference_as_percent_of_the_mean_size": 2.3, "mean_absolute_difference_in_changes_between_members_as_percent_of_their_mean_size": 1.7}, "PBEsol against r²SCAN": {"on_each_member's_sign": {"agree": 2, "disagree": 0}, "on_each_pair's_order": {"agree": 1, "disagree": 0}, "mean_difference": -0.025, "mean_absolute_difference_as_percent_of_the_mean_size": 1.3, "mean_absolute_difference_in_changes_between_members_as_percent_of_their_mean_size": 1.7}}}, {"quantity": "Cl 2p3/2 binding energy from the clean face's vacuum level, in eV", "methods_and_checks": ["Plane-wave PAW DFT in VASP 6.6.1, as the difference of total energies with and without a core hole, corrected on a surface for the hole's periodic images. Each functional takes the same structure, which r²SCAN+rVV10 in our DFT code relaxed, mostly from a learned potential's proposal. Each element's binding energies are tied to one measured line, so the functionals' agreement on their size shows little, and it's their changes between members that test them. The runs have a frozen core, and on our test molecules r²SCAN's 2p shifts of Al, Si, P and S were on average 6 to 7% larger than all-electron PySCF's, by up to 0.6 eV, and some metals' were off by as large a share or more. A small shift whose initial- and final-state parts nearly cancel can be off by a larger one. A member with unlike atoms of an element gives the sort that its note names. Unless the quantity names an element, that atom can be of another element from one member to the next, as the one that binds comes first. Outside metals each face has its own zero, its vacuum level, so a change of binding energy between faces includes that of their potentials, and spectra wouldn't show it as it stands. Members can differ in their site and coverage, and their own records have the known errors."], "members": [{"member": "bare monoclinic ZrO₂(-111)", "note": "2p3/2 of Cl in Si2Cl6, bonded to Si, and to Zr of the surface; its own record has a doubt; its sort is unchecked against measurements", "r²SCAN": 204.62, "HSE06": 204.66, "PBEsol": 204.62}, {"member": "hydroxylated monoclinic ZrO₂(-111), with 4.5 bridging OH per nm²", "note": "2p3/2 of Cl in Si2Cl6, bonded to Zr of the surface; its own record has a doubt; its sort is unchecked against measurements", "r²SCAN": 203.15, "HSE06": 203.14, "PBEsol": 203.17}], "agreement": {"margin": 0.1, "all methods": {"on_each_member's_sign": {"agree": 2, "disagree": 0}, "on_each_pair's_order": {"agree": 1, "disagree": 0}}, "HSE06 against r²SCAN": {"on_each_member's_sign": {"agree": 2, "disagree": 0}, "on_each_pair's_order": {"agree": 1, "disagree": 0}, "mean_difference": 0.015, "mean_absolute_difference_as_percent_of_the_mean_size": 0.0, "mean_absolute_difference_in_changes_between_members_as_percent_of_their_mean_size": 3.4}, "PBEsol against r²SCAN": {"on_each_member's_sign": {"agree": 2, "disagree": 0}, "on_each_pair's_order": {"agree": 1, "disagree": 0}, "mean_difference": 0.01, "mean_absolute_difference_as_percent_of_the_mean_size": 0.0, "mean_absolute_difference_in_changes_between_members_as_percent_of_their_mean_size": 1.4}}}, {"quantity": "shift from free Si2Cl6's Cl bonded to Si, in eV", "methods_and_checks": ["Plane-wave PAW DFT in VASP 6.6.1, as the difference of total energies with and without a core hole, corrected on a surface for the hole's periodic images. Each functional takes the same structure, which r²SCAN+rVV10 in our DFT code relaxed, mostly from a learned potential's proposal. Each element's binding energies are tied to one measured line, so the functionals' agreement on their size shows little, and it's their changes between members that test them. The runs have a frozen core, and on our test molecules r²SCAN's 2p shifts of Al, Si, P and S were on average 6 to 7% larger than all-electron PySCF's, by up to 0.6 eV, and some metals' were off by as large a share or more. A small shift whose initial- and final-state parts nearly cancel can be off by a larger one. A member with unlike atoms of an element gives the sort that its note names. Unless the quantity names an element, that atom can be of another element from one member to the next, as the one that binds comes first. Outside metals each face has its own zero, its vacuum level, so a change of binding energy between faces includes that of their potentials, and spectra wouldn't show it as it stands. Members can differ in their site and coverage, and their own records have the known errors."], "members": [{"member": "bare monoclinic ZrO₂(-111)", "note": "2p3/2 of Cl in Si2Cl6, bonded to Si, and to Zr of the surface; counted from free Si2Cl6's Cl bonded to Si; its own record has a doubt; its sort is unchecked against measurements", "r²SCAN": -1.83, "HSE06": -1.8, "PBEsol": -1.8}, {"member": "hydroxylated monoclinic ZrO₂(-111), with 4.5 bridging OH per nm²", "note": "2p3/2 of Cl in Si2Cl6, bonded to Zr of the surface; counted from free Si2Cl6's Cl bonded to Si; its own record has a doubt; its sort is unchecked against measurements", "r²SCAN": -3.31, "HSE06": -3.32, "PBEsol": -3.25}], "agreement": {"margin": 0.1, "all methods": {"on_each_member's_sign": {"agree": 2, "disagree": 0}, "on_each_pair's_order": {"agree": 1, "disagree": 0}}, "HSE06 against r²SCAN": {"on_each_member's_sign": {"agree": 2, "disagree": 0}, "on_each_pair's_order": {"agree": 1, "disagree": 0}, "mean_difference": 0.01, "mean_absolute_difference_as_percent_of_the_mean_size": 0.8, "mean_absolute_difference_in_changes_between_members_as_percent_of_their_mean_size": 2.7}, "PBEsol against r²SCAN": {"on_each_member's_sign": {"agree": 2, "disagree": 0}, "on_each_pair's_order": {"agree": 1, "disagree": 0}, "mean_difference": 0.045, "mean_absolute_difference_as_percent_of_the_mean_size": 1.8, "mean_absolute_difference_in_changes_between_members_as_percent_of_their_mean_size": 2.0}}}, {"quantity": "shift from the substrate's own line, of a surface atom that the species has changed, in eV", "methods_and_checks": ["Plane-wave PAW DFT in VASP 6.6.1, as the difference of total energies with and without a core hole, corrected on a surface for the hole's periodic images. Each functional takes the same structure, which r²SCAN+rVV10 in our DFT code relaxed, mostly from a learned potential's proposal. Each element's binding energies are tied to one measured line, so the functionals' agreement on their size shows little, and it's their changes between members that test them. The runs have a frozen core, and on our test molecules r²SCAN's 2p shifts of Al, Si, P and S were on average 6 to 7% larger than all-electron PySCF's, by up to 0.6 eV, and some metals' were off by as large a share or more. A small shift whose initial- and final-state parts nearly cancel can be off by a larger one. A member with unlike atoms of an element gives the sort that its note names. Unless the quantity names an element, that atom can be of another element from one member to the next, as the one that binds comes first. Outside metals each face has its own zero, its vacuum level, so a change of binding energy between faces includes that of their potentials, and spectra wouldn't show it as it stands. Members can differ in their site and coverage, and their own records have the known errors."], "members": [{"member": "bare monoclinic ZrO₂(-111)", "note": "3d5/2 of surface Zr bonded to 6 O, and to Cl of the species; its own record has a doubt; its sort is unchecked against measurements", "r²SCAN": 0.06, "HSE06": 0.09, "PBEsol": 0.05}, {"member": "hydroxylated monoclinic ZrO₂(-111), with 4.5 bridging OH per nm²", "note": "3d5/2 of surface Zr bonded to 6 O, and to Cl of the species; its own record has a doubt; its sort is unchecked against measurements", "r²SCAN": 0.18, "HSE06": 0.2, "PBEsol": 0.15}], "agreement": {"margin": 0.1, "all methods": {"on_each_member's_sign": {"agree": 1, "disagree": 0, "too_close_to_tell": 1}, "on_each_pair's_order": {"agree": 0, "disagree": 0, "too_close_to_tell": 1}}, "HSE06 against r²SCAN": {"on_each_member's_sign": {"agree": 1, "disagree": 0, "too_close_to_tell": 1}, "on_each_pair's_order": {"agree": 1, "disagree": 0}, "mean_difference": 0.025, "mean_absolute_difference_as_percent_of_the_mean_size": 20.8, "mean_absolute_difference_in_changes_between_members_as_percent_of_their_mean_size": 8.3}, "PBEsol against r²SCAN": {"on_each_member's_sign": {"agree": 1, "disagree": 0, "too_close_to_tell": 1}, "on_each_pair's_order": {"agree": 0, "disagree": 0, "too_close_to_tell": 1}, "mean_difference": -0.02, "mean_absolute_difference_as_percent_of_the_mean_size": 16.7, "mean_absolute_difference_in_changes_between_members_as_percent_of_their_mean_size": 16.7}}}]}